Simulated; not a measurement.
{"formula": "U2Ga3Al", "space_group": "P6_3/mmc", "property": "plasma frequency and Fermi velocity", "method": {"name": "r²SCAN", "program": "The DFT code and BoltzTraP2 26.3.1", "known_error": "In our tests on 28 metals, its plasma frequencies missed the measured ones by 13% in the median and were mostly too high, most of all in the magnets Fe and FeSn, at 1.7 and 2.6 times the measured."}, "notes": ["BoltzTraP2 interpolated the bands from 180 irreducible k-points. The sums over the Fermi surface are at 300 K, without spin–orbit coupling. The plasma frequency is Drude's, unscreened. All electrons are taken to have one mean free path λ, which isn't calculated. Correlations that make electrons heavier are left out.", "In reality an actinide's 5f bands are much changed by spin–orbit coupling and by correlation, which are left out, so these figures are only a rough guide wherever those bands reach the Fermi level.", "These are the figures of the magnetic order that is given, and can change much with that order.", "The remaining notes are on the crystal's structure and ground state.", "A partly filled 5f shell has several states in r²SCAN, and a calculation can end in one that is up to 0.1 eV per atom above the lowest, with another gap and another ranking of the magnetic orders. In our tests, r²SCAN's volumes for metals with moments on uranium ran from 4% too small to 7% too large.", "DFT can miss strong correlation in the 5f bands of uranium, so the real states at the Fermi level may be quite different.", "r²SCAN can give a metal moments that are too large, or that the real one lacks, and can choose the wrong order."], "caution": "The crystal's structure or ground state is in some doubt; see the notes after the results.", "values": {"plasma_frequency_eV": 2.27, "rms_fermi_velocity_1e5_m_per_s": 3.03, "resistivity_times_mean_free_path_1e-16_ohm_m2": 34.3, "lowest_plasma_frequency_eV": 2.16, "highest_plasma_frequency_eV": 2.47, "resistivity_times_mean_free_path_along_best_axis_1e-16_ohm_m2": 27.0, "resistivity_times_mean_free_path_along_worst_axis_1e-16_ohm_m2": 39.6}, "structure": {"cell": {"a": 5.681, "c": 8.201}, "sites": [["U", "4f", "1/3", "2/3", 0.0916], ["Ga", "6h", 0.8231, 0.6462, 0.25], ["Al", "2a", 0, 0, 0]], "relaxed_in": "r²SCAN", "starting_structure": "a calculated one from the Alexandria database"}, "ground_state": {"method": "r²SCAN", "program": "dft", "energy_above_hull_meV_per_atom": 19, "magnetic_order": "antiferromagnetic"}, "notes_on_the_results": {"notes": ["The plasma frequency is 2.16 eV in the ab plane and 2.47 along c, with a root mean square of 2.27. On their own k-mesh, these sums have 0.41 states per eV and atom at the Fermi level.", "The resistivity times λ is 39.6 × 10⁻¹⁶ Ω m² in the ab plane and 27.0 along c, with a harmonic mean of 34.3.", "The remaining notes are on the crystal's structure and ground state.", "The ground state's moments on uranium are the spins alone, without the orbital moments that spin–orbit coupling brings. The real moments on uranium, and their order, may be quite different, and in many such metals they vanish."]}, "run_times": {"this_property": ["r²SCAN single point with band energies, 5 runs (12 atoms, 486 k-points, spin-polarised): from 27 s (bands at 40 k-points) to 2.9 min (bands at 320 k-points) on 16 vCPUs (Intel Xeon), summing to 7.0 min.", "BoltzTraP2, band interpolation and Boltzmann transport, 3 runs (12 atoms, 20 bands): from 6 s (180 irreducible k-points) to 7 s (95 irreducible k-points) on 4 vCPUs (Intel Xeon), summing to 20 s.", "Together these used 1.9 vCPU-hours."]}}